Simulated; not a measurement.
{"formula": "PtIBr3", "space_group": "Cc", "property": "orbital make-up of the electronic states", "method": {"name": "r²SCAN+rVV10, with Löwdin's projections of the states", "program": "our DFT code", "known_error": "In our tests on 61 crystals, our DFT code and VASP agreed within 0.05 eV on a centre and 1 point on a share nine times in ten, but another choice of orbitals often changes a share by 10 to 60% of itself, and typically moves a centre by 0.1 eV, or by 0.3 for an early metal's d and 0.7 for a metal's p."}, "notes": ["Our DFT code projects the states on free atoms' orbitals, made orthogonal by Löwdin's method, and our own script averages over energy, so counts and shares are approximate.", "A shell's centre is the mean energy of the middle 80% of its filled states, over all its element's atoms, and its marks are the means around their 10% and 90% points. Its count includes its share of the bonds, so a formally empty shell has one too.", "Energies are from the valence-band top, and states are counted down to −12 eV, or −17 for I 5p and Br 4p. A shell may have gaps between its marks, so its centre is a mean and needn't be a level. Weight in a distant band can pull a mark far out, and the centre too.", "The shares of the highest filled and the lowest empty state are means over any states that are degenerate with them. Those within 0.3 eV can differ, since a flatter band nearby can outweigh that state.", "The rest of the states lies in shells that aren't named, such as most elements' outer s, or in no orbital, as between the atoms. Most metals' empty p shells aren't projected on, so their neighbours' counts and shares take in part of that weight.", "These states are calculated without spin–orbit coupling, which would split Br 4p, I 5p and Pt 5d.", "The remaining notes are on the crystal's structure and ground state.", "With spin–orbit coupling a gap in r²SCAN+rVV10 is usually too narrow, so it needn't be nearer the real one than the gap without."], "caution": "The crystal's structure or ground state is in some doubt; see the notes after the results.", "structure": {"cell": {"a": 7.436, "b": 15.23, "c": 6.404, "beta": 125.02}, "sites": [["Pt", "4a", 0, 0.0597, 0], ["I", "4a", 0.2558, 0.1809, 1.0099], ["Br", "4a", 0.2283, 0.0581, 0.4746], ["Br", "4a", 0.2644, 0.329, 0.5048], ["Br", "4a", 0.2691, 0.439, 0.0276]], "relaxed_in": "r²SCAN+rVV10", "starting_structure": "a calculated one from the Alexandria database"}, "values": {"filled_shells": {"Pt 5d": {"electrons_per_atom": 8.4, "centre_eV": -4.06, "lower_mark_eV": -5.8, "upper_mark_eV": -1.5}, "I 5p": {"electrons_per_atom": 5.1, "centre_eV": -1.48, "lower_mark_eV": -4.4, "upper_mark_eV": -0.2}, "Br 4p": {"electrons_per_atom": 5.2, "centre_eV": -2.9, "lower_mark_eV": -5.8, "upper_mark_eV": -0.8}}, "shares_within_0.3_eV_of_the_valence_band_top_percent": {"I 5p": 65, "Br 4p": 27, "Pt 5d": 7, "the rest": 1}, "shares_within_0.3_eV_of_the_conduction_band_bottom_percent": {"Br 4p": 44, "Pt 5d": 35, "I 5p": 17, "the rest": 4}, "shares_of_the_highest_filled_state_percent": {"Br 4p": 46, "I 5p": 45, "Pt 5d": 8}, "shares_of_the_lowest_empty_state_percent": {"Br 4p": 47, "Pt 5d": 39, "I 5p": 9, "the rest": 5}}, "ground_state": {"method": "r²SCAN+rVV10", "program": "our DFT code", "energy_above_hull_meV_per_atom": 29, "magnetic_order": "none"}, "notes_on_the_results": {"notes": ["The remaining notes are on the crystal's structure and ground state.", "The crystal's relaxation moved far from the starting structure.", "In our tests on compounds of Rh, Ir, Pd, Pt or Au with oxygen or a halogen, so narrow a gap in r²SCAN+rVV10 was typically 45 to 65% narrower than HSE06's, which may itself be too wide."]}, "run_times": {"this_property": ["Our DFT code, r²SCAN+rVV10 single point with density of states (10 atoms, 5×5×5 k-mesh, 10×10×10 k-mesh for the density of states): 1.9 min on 16 vCPUs (Intel Xeon)."]}}